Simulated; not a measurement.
{"formula": "Bi3Zn2Ta3O14", "space_group": "R-3m", "property": "effective masses", "method": {"name": "r²SCAN without spin–orbit coupling or phonons, as the bare bands' conductivity masses, averaged over each edge's carriers at 300 K", "program": "The DFT code and BoltzTraP2 26.3.1", "known_error": "Without spin–orbit coupling, masses in compounds of Tl, Pb, Bi, Po or At can be far off, and in our tests on two lead chalcogenides were about four times the measured ones or more."}, "notes": ["A carrier's mass is the harmonic mean over directions.", "The distance to the next band is the least at one k-point, among the states within 0.1 eV of the edge.", "Spin–orbit coupling on its heavy atoms can change the masses markedly.", "Coordinates of k are in the reciprocal axes of the conventional cell.", "The remaining notes are on the crystal's structure and ground state.", "With spin–orbit coupling a gap in r²SCAN is usually too narrow, so it needn't be nearer the real one than the gap without."], "structure": {"cell": {"a": 7.488, "c": 17.458}, "sites": [["Bi", "9d", 0.5, 0, 0.5], ["Zn", "3a", 0, 0, 0], ["Zn", "3b", 0, 0, 0.5], ["Ta", "9e", 0.5, 0, 0], ["O", "6c", 0, 0, 0.1066], ["O", "18h", 0.1275, 0.8725, 0.6837], ["O", "18h", 0.1476, 0.8524, 0.4451]], "relaxed_in": "r²SCAN", "starting_structure": "a calculated one from the Materials Project"}, "values": {"electron_mass_mₑ": 0.52, "electron_masses_by_direction_mₑ": {"in the ab plane": 0.74, "along c": 0.33}, "electron_density_of_states_mass_mₑ": 0.54, "effective_density_of_conduction_states_at_300_K_per_cm3": 9.8e+18, "conduction_bottom_at": "zone-boundary point k = (0, 0, 1.5)", "distance_to_the_next_conduction_band_eV": 0.25, "hole_mass_mₑ": 2.8, "hole_masses_by_direction_mₑ": {"in the ab plane": 4.0, "along c": 1.7}, "hole_density_of_states_mass_mₑ": 6.9, "effective_density_of_valence_states_at_300_K_per_cm3": 4.6e+20, "valence_top_at": "zone-boundary point k = (0, 0, 1.5)", "distance_to_the_next_valence_band_eV": 0.0}, "ground_state": {"method": "r²SCAN", "program": "dft", "energy_above_hull_meV_per_atom": 64, "magnetic_order": "none"}, "notes_on_the_results": {"notes": ["Two bands meet at the valence top, to within 5 meV.", "The remaining notes are on the crystal's structure and ground state.", "Without spin–orbit coupling, a wide gap in r²SCAN of an oxide of Bi is typically within about 10% of the measured edge of absorption."]}, "run_times": {"this_property": ["r²SCAN single point with band energies, 6 runs (22 atoms, 50 k-points): from 8 s (bands at 32 k-points) to 34 s (bands at 320 k-points) on 16 vCPUs (AMD EPYC), summing to 1.9 min.", "BoltzTraP2, band interpolation and Boltzmann transport (22 atoms, 7 bands, 460 irreducible k-points): 17 s on 4 vCPUs (AMD EPYC).", "Together these used 31 vCPU-minutes."]}}